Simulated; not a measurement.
{"formula": "CeCoIn5", "space_group": "P4/mmm", "property": "the elastic constants, and the bulk, shear and Young's moduli", "method": {"name": "small strains, starting from the crystal as relaxed in optB88-vdW", "program": "VASP 6.6.1", "run_in": "optB88-vdW", "as_run": ["VASP strained the relaxed crystal, in optB88-vdW."], "in_general": "The cell is strained slightly along each independent direction, its atoms are relaxed, and the elastic constants are read from the stresses, in the ground state's own method and magnetic order. The moduli are Hill's means for a dense polycrystal at 0 K. They say how a perfect crystal gives at first, and nothing of when it yields or breaks. Our DFT code, VASP or ABINIT gives the forces and stresses, and our own scripts fit the constants to them. Outside our DFT code they also relax the atoms, and they correct VASP's stress for its cutoff."}, "notes": ["VASP strained the relaxed crystal, in optB88-vdW."], "caution": "Some of these results are doubtful; see the notes after them.", "structure": {"cell": {"a": 4.633, "c": 7.568}, "sites": [["Ce", "1a", 0, 0, 0], ["Co", "1b", 0, 0, 0.5], ["In", "1c", 0.5, 0.5, 0], ["In", "4i", 0, 0.5, 0.3086]], "relaxed_in": "optB88-vdW", "starting_structure": "a measured one from the Crystallography Open Database"}, "values": {"bulk_modulus_in_GPa": null, "shear_modulus_in_GPa": null, "Young's_modulus_in_GPa": null}, "notes_on_the_results": {"notes": ["Stiffness: no reliable result. A strained cell lies 7.0 meV per atom higher than it would if its stress were linear in the strain, so the stresses give no reliable elastic constants. That can happen where a strain lets an open shell's orbitals or spins settle into another state, or where the crystal is near an instability.", "A linear fit to the stresses all the same gives, in GPa, C₁₁ = 116, C₁₂ = 36.7, C₁₃ = 46.0, C₃₃ = 125, C₄₄ = 34.2, C₆₆ = 42.1 (atoms relaxed under strains of about 2%, x along a and y in the plane of a and b). Hill's mean of those gives a bulk modulus of 68.0 GPa and a shear modulus of 37.1 GPa. These numbers may be far off, and don't count as results."]}, "run_times": {"this_calculation": ["The learned potential PET-OMat, finite-difference Hessian to precondition DFT's relaxation, 7 runs (14 atoms): 7 to 9 s each on 4 vCPUs, summing to 58 s.", "VASP, optB88-vdW relaxation in a fixed cell for the elastic constants, 6 runs (14 atoms, 648 k-points, spin-polarised): from 3.0 h (4 steps) to 11 h (3 steps) on 16 vCPUs, summing to 41 h.", "VASP, optB88-vdW relaxation in a fixed cell for the elastic constants, with its SCF unconverged, 2 runs (14 atoms, 648 k-points, spin-polarised): 12 to 13 h each on 16 vCPUs (AMD EPYC).", "VASP, check of an input that wasn't run for the elastic constants, unfinished: 2 s on 16 vCPUs (AMD EPYC).", "Together these used 1066 vCPU-hours."]}}